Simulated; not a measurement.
{"property": "capture of carriers at a defect's level", "host": "β-Ga₂O₃", "formula": "Ga2O3", "space_group": "C2/m", "defect": "Fe on a site of Ga next to Hf on a site of Ga", "symbol": "Fe_Ga–Hf_Ga", "level": "(+1/0)", "lies_on": "site 2 of Ga's 2 kinds (6 O at a mean 2.00 Å in the crystal) and site 2 of Ga's 2 kinds (6 O at a mean 2.00 Å in the crystal)", "series": ["Capture at the levels of Fe_Ga–Hf_Ga in β-Ga₂O₃", "Capture at the (+1/0) level of Fe_Ga in β-Ga₂O₃, alone and with a neighbouring defect", "Capture at the (+1/0) level of Hf_Ga in β-Ga₂O₃, alone and with a neighbouring defect"], "method": "Every value is calculated by DFT, and not measured, in our plane-wave PAW DFT code. Each is under its method's name: the screened hybrid HSE06; DD-r²SCAN, which is r²SCAN with a share of 1/ε∞ = 0.265 of unscreened exact exchange; the middle-range hybrid HISS; or plain r²SCAN, whose gap is too narrow. The cell has 170 sites, on r²SCAN's lattice, with one mean-value k-point and smooth cutoffs centred on 510 eV (HSE06 and HISS) and 540 eV (DD-r²SCAN and r²SCAN). Each charge's start came from a search of many sites, shapes and spins in r²SCAN and HSE06, on an earlier build. HSE06 relaxed those starts. To find two states that a downhill path joins, one charge's structure is then given the other charge and relaxed. Each method relaxed both states at those spins, and followed each along the line through the minima, with closed shells kept unpolarised. Lower electronic states were searched for at both minima's structures, and not at the other points. The points take a looser SCF tolerance than the default, which moved a test's energy by under 0.2 meV. Where the carrier leaves its orbital on the defect, the difference of the two curves is extended as a straight line. Levels have Kumagai and Oba's correction (Phys. Rev. B 89, 195205), and count from that method's own band edges. The ions beyond the cell are added, as a second vibration that a point charge displaces, to the relaxation energies, Huang–Rhys factors, light, barriers and cross-sections. Cross-sections follow Alkauskas, Yan and Van de Walle (Phys. Rev. B 90, 075202), on each method's anharmonic curves. All take HSE06's electron–phonon coupling with the bands within 26 meV of the edge, uncorrected for the cell's charge, and a point charge's Sommerfeld factor at HSE06's harmonic mean mass. That analysis is by our own code. There is no spin–orbit coupling, dispersion term, vibrational entropy or narrowing of the gap by vibrations.", "lab_check": {"result": "This kind missed most of the marks that were set before it was compared with measurements. Only its levels passed. The figures are HSE06's, mostly for Si, Ge and GaN, and no gate oxide or silicon nitride was checked.", "levels": "Passed in HSE06 and DD-r²SCAN, and missed in the other two. 55 of 57 were found, and missed by 0.13 eV on average (10% of the gap), and by up to 0.67. DD-r²SCAN's missed by 0.13, HISS's by 0.18 and r²SCAN's by 0.28. Differences within a host missed by 0.14 eV, which is 90% of their mean size, though those over 0.2 eV had the right sign in 93% of pairs. The only three in oxides (Ga₂O₃ and ZnO) were all about 0.4 eV too shallow (34 to 71% of their depth). HSE06's gaps of GaN and AlN are 8% too narrow, and the other hybrids' 5 to 16% too wide. Oxides' gaps may be further off.", "relaxation_energies": "Missed. 20 were too large by 0.17 eV on average (53% of the measured mean), as an offset and not a factor, and the other hybrids' were larger still. In GaN about 0.07 eV of that comes from how the measured ones are defined. Changes within a host were good to 28%, and those over 0.1 eV had the right sign in 96% of pairs. Ten phonon energies were 37% too low, largely as they leave out the ions beyond the cell.", "light": "Missed. All 16 energies were too low, by 0.45 eV on average (17%; DD-r²SCAN's missed by 12% and HISS's by 11%) and by up to 1.3 in ZnO, though changes over 0.2 eV within a host all had the right sign. Ten widths in GaN were within 11% on average, but their order was unreliable.", "cross_sections": "Missed badly. 30 of 44 got a value. The 16 that release under three times their relaxation energy were off by a median factor of 10, and by up to 10⁵. The other 14 were off by a median factor of about 6,000, and by up to 10¹⁰ or more, nearly all too low, as were all 7 at attractive centres.", "barriers": "Missed. The cross-sections' own had a value for only 11, which missed by 0.02 eV on average, or as much as their size. Of the 16 classical barriers on the curves, 8 were under 0.1 eV, and the rest were 0.12 to 2.3 eV. So a high barrier or a small cross-section here doesn't show that the real capture is slow."}, "known_error": "A random sample, of 69 levels of 25 defects, was repeated in HSE06 in a cell about twice as large, at one k-point. In gaps over 2 eV the levels moved by 0.3% of the gap on average, the relaxation energies by 1.5% of their mean and the barriers by 5% of theirs. In narrower gaps those were 1.3%, 7% and 27%, the last mostly in a few cases. Cross-sections typically moved under twofold, but at worst by over 10⁵ (in Ge). By the later, fuller set of those repeats, about one in nine distances between the minima, and one in seven Huang–Rhys factors, moved by 10% or more. Searching 26 crossings in all coordinates changed their barriers by about 20% of their mean, and lowered 5 by over 0.1 eV. In a small cell, VASP's HSE06 repeated 172 sums of the two relaxation energies to 0.3% of their mean in the wider gaps, and to 0.5% in the narrower. In one more it ended in another electronic state, and was 55% higher. A barrier that rests on an extended curve is rough. Searching 61 defects again, with three times the random moves, found a lower state at 7 of their 183 stable charges (4%).", "definitions": "Q is the mass-weighted distance along the straight line from the higher charge's minimum (x = 0) to the lower's (x = 1). A charge's relaxation energy is its energy at the other's structure above its own minimum. Its phonon energy is from the cell's curvature along Q about that minimum, and its Huang–Rhys factor counts the phonons in its relaxation. A barrier on the curves is the least classical energy at which the two states meet, with the carrier at its band's edge. Tunnelling or a crossing off the line can make a real activation energy far lower, and a repulsive centre's field adds to it. Marcus's is (released − λ)²/4λ, for the mean relaxation energy λ, where the two are within twofold. A capture is inverted if it releases more than the final charge's relaxation energy. Light's energies are vertical ones, between the level and that band's edge. They're given where they lie in the gap and both charges keep the carrier on the defect, and don't show that it glows. A width is at half height, for a Gaussian. It takes one vibration along the line for all those in the cell, and so is narrower than they would give wherever soft and stiff ones both take part. A cross-section is for direct capture by many phonons alone, into one final structure, and is the coefficient over √(3kT/m), with the density-of-states mass. It leaves out capture through excited or hydrogen-like states, other vibrations, Auger capture and light, so a real one can be far larger. The carrier is taken to be in its band, though many oxides trap holes by themselves. A host's atom between the sites, with an empty site beside it, has sometimes just swung aside by about 1 Å, with its bonds whole. A small v is a vacancy.", "notes_with_values_in_HSE06_unless_they_name_another_method": ["In this host HSE06 traps a hole with no defect, about 0.24 eV from its band's edge. So a defect binds one only by as much as its level is deeper than that."], "band_gap_eV": {"HSE06": 4.21, "DD-r²SCAN": 5.54, "HISS": 5.39, "r²SCAN": 3.02}, "level_above_valence_band_eV": {"HSE06": 3.19, "DD-r²SCAN": 4.0, "HISS": 3.52, "r²SCAN": 2.6}, "distance_between_the_minima_u½Å": {"HSE06": 1.72, "DD-r²SCAN": 1.69, "HISS": 1.66, "r²SCAN": 1.87}, "longest_move_of_an_atom_Å": {"HSE06": 0.17, "DD-r²SCAN": 0.17, "HISS": 0.16, "r²SCAN": 0.17}, "part_of_each_relaxation_energy_from_ions_beyond_the_cell_eV": 0.3, "states": [{"charge": 1, "net_spin_μB": 5, "structure_in_HSE06": "One Fe lies on a 6-fold site of Ga, with 6 O at 1.92 to 2.18 Å. One Hf lies on a 6-fold site of Ga, with 6 O at 2.01 to 2.15 Å. Those two atoms are 3.13 Å apart.", "relaxation_energy_eV": {"HSE06": 1.03, "DD-r²SCAN": 1.09, "HISS": 1.12, "r²SCAN": 0.94}, "phonon_energy_meV": {"HSE06": 47, "DD-r²SCAN": 51, "HISS": 52, "r²SCAN": 40}, "Huang_Rhys_factor": {"HSE06": 19.0, "DD-r²SCAN": 19.0, "HISS": 20.0, "r²SCAN": 20.0}}, {"charge": 0, "net_spin_μB": 4, "structure_in_HSE06": "One Fe lies on a 6-fold site of Ga, with 6 O at 2.00 to 2.25 Å. One Hf lies on a 6-fold site of Ga, with 6 O at 1.96 to 2.21 Å. Those two atoms are 3.02 Å apart.", "relaxation_is_a_rough_one_from_an_extended_curve_in": "r²SCAN", "relaxation_energy_eV": {"HSE06": 0.99, "DD-r²SCAN": 1.06, "HISS": 1.08, "r²SCAN": 0.85}, "phonon_energy_meV": {"HSE06": 43, "DD-r²SCAN": 46, "HISS": 47, "r²SCAN": 37}, "Huang_Rhys_factor": {"HSE06": 20.0, "DD-r²SCAN": 20.0, "HISS": 20.0, "r²SCAN": 19.0}}], "electron_capture": {"reaction": "Fe_Ga–Hf_Ga(+1) + e⁻ → Fe_Ga–Hf_Ga(0)", "centre": "attractive", "energy_released_eV": {"HSE06": 1.02, "DD-r²SCAN": 1.54, "HISS": 1.87, "r²SCAN": 0.43}, "barrier_rests_on_an_extended_curve_in": "r²SCAN", "barrier_on_the_curves_eV": {"HSE06": 0.0, "DD-r²SCAN": 0.06, "r²SCAN": 0.06}, "Marcus's_barrier_eV": {"HSE06": 0.0, "DD-r²SCAN": 0.05, "HISS": 0.14, "r²SCAN": 0.06}, "emitted_light_eV": {"DD-r²SCAN": 0.49, "HISS": 0.79}, "its_width_at_0_K_eV": {"HISS": 0.59}, "absorbed_light_that_frees_the_carrier_eV": {"HSE06": 2.04, "DD-r²SCAN": 2.64, "HISS": 2.99, "r²SCAN": 1.37}, "doubts_on_the_cross_section": "An attractive centre often captures much faster through its hydrogen-like states.", "direct_multiphonon_cross_section_at_300_K_cm²": {"HSE06": 4.9e-15, "DD-r²SCAN": 1.3e-15, "HISS": 1.7e-16, "r²SCAN": 8.1e-16}, "its_range_among_the_hybrids_in_decades": 1.5, "in_HSE06": {"coupling_eV_per_u½Å": 0.014, "coupling_taken_at": "Fe_Ga–Hf_Ga(0)", "Sommerfeld_factor_at_300_K": 7.7, "coefficient_at_300_K_cm³_per_s": 1.1e-07, "cross_section_cm²": {"150 K": 1.1e-14, "450 K": 2.9e-15}, "its_activation_energy_near_300_K_eV": -0.03}}, "hole_capture": {"reaction": "Fe_Ga–Hf_Ga(0) + h⁺ → Fe_Ga–Hf_Ga(+1)", "centre": "neutral", "energy_released_eV": {"HSE06": 3.19, "DD-r²SCAN": 4.0, "HISS": 3.52, "r²SCAN": 2.6}, "Marcus's_barrier_eV": {"HSE06": 1.18, "DD-r²SCAN": 1.98, "HISS": 1.33, "r²SCAN": 0.81}, "emitted_light_eV": {"HSE06": 2.16, "DD-r²SCAN": 2.9, "HISS": 2.4, "r²SCAN": 1.66}, "its_width_at_0_K_eV": {"HSE06": 0.56, "DD-r²SCAN": 0.58, "HISS": 0.59, "r²SCAN": 0.52}, "absorbed_light_that_frees_the_carrier_eV": {"HSE06": 4.18, "DD-r²SCAN": 5.05, "HISS": 4.6}, "doubts_on_the_cross_section": "In HSE06 the capture releases over three times its relaxation energy, where one vibration gives far too little, and other routes usually take over.", "direct_multiphonon_cross_section_at_300_K_cm²": {"HSE06": "under 1e-24", "DD-r²SCAN": "under 1e-24", "HISS": "under 1e-24", "r²SCAN": 1.1e-22}, "in_HSE06": {"coupling_eV_per_u½Å": 0.0046, "coupling_taken_at": "Fe_Ga–Hf_Ga(+1)", "Sommerfeld_factor_at_300_K": 1.0}}, "agreement_between_methods": {"the_level_lies": {"in the gap's upper half": "HSE06, DD-r²SCAN, HISS and r²SCAN"}, "the_lower_barrier_on_the_curves_is": {"the electron's": "HSE06, DD-r²SCAN, HISS and r²SCAN"}, "the_electron's_capture_is": {"inverted": "HSE06, DD-r²SCAN and HISS", "not inverted": "r²SCAN"}, "the_hole's_capture_is": {"inverted": "HSE06, DD-r²SCAN, HISS and r²SCAN"}, "range_of_λ_among_the_hybrids_as_percent_of_its_mean": 9}, "atoms_in_HSE06": {"orbital_that_takes_the_carrier": "By Löwdin's projections at x = 0.5 and one k-point, which can make like atoms differ, it has 92% on Fe1 (mostly d), and 0% on the half of the atoms that is furthest from the defect.", "bonds_and_near_distances_that_change_most_Å_from_+1_to_0": ["O1–Fe1 1.922 → 2.051", "O3–Fe1 2.008 → 2.137", "O7–Fe1 2.053 → 2.169", "O9–Fe1 2.182 → 2.250", "Ga1–O7 2.091 → 2.029", "O1–Ga1 1.951 → 1.893"], "columns": "atom | place at x = 0, in Å from the defect's middle | move to x = 1, in Å | moments at x = 0 and 1, in μB | Bader charges likewise", "nearest_atoms": ["Hf1 | 0.00 1.56 -0.02 | 0.00 -0.06 0.00 | 0.01 0.00 | 2.77 2.75", "O2 | -1.93 -1.47 -0.32 | -0.04 0.01 -0.02 | 0.12 0.07 | -1.32 -1.35", "O3 | 0.36 -0.01 -1.21 | 0.09 0.11 -0.09 | 0.11 0.04 | -1.34 -1.34", "O4 | 0.35 3.17 -1.19 | -0.01 -0.01 0.01 | 0.00 0.00 | -1.35 -1.36", "O5 | -2.01 1.56 -0.33 | -0.01 -0.01 -0.01 | 0.00 0.00 | -1.36 -1.36", "O6 | 1.92 -1.46 0.73 | 0.03 0.01 0.05 | 0.09 0.05 | -1.34 -1.35", "O7 | -0.14 -3.02 1.45 | 0.01 -0.09 0.04 | 0.09 0.04 | -1.34 -1.35", "O8 | 1.98 1.57 0.71 | 0.01 0.03 0.00 | 0.00 0.00 | -1.38 -1.38", "O9 | -0.14 0.05 1.48 | 0.01 0.09 0.07 | 0.07 0.04 | -1.37 -1.37", "O10 | -0.15 3.12 1.47 | 0.01 0.03 -0.01 | 0.00 0.00 | -1.37 -1.38", "Ga1 | 0.02 -4.56 0.04 | 0.01 0.04 -0.01 | 0.01 0.00 | 2.05 2.05"]}, "curves_in_HSE06": {"columns": "x | Q in u½Å | the cell's energy in eV above its own minimum, of Fe_Ga–Hf_Ga(+1) | of Fe_Ga–Hf_Ga(0). Brackets mark a point that the curve leaves out, as one charge's electrons are changing their state there or before it, and a dash one that wasn't obtained.", "points": ["-1.69 | -2.91 | 2.614 | –", "-1.27 | -2.18 | 1.413 | –", "-0.85 | -1.46 | 0.613 | (2.040)", "-0.43 | -0.73 | 0.150 | 1.440", "0.00 | 0.00 | 0.000 | 0.694", "0.25 | 0.43 | 0.049 | 0.386", "0.50 | 0.86 | 0.191 | 0.169", "0.75 | 1.29 | 0.420 | 0.042", "1.00 | 1.72 | 0.732 | 0.000", "1.46 | 2.50 | 1.495 | 0.134", "2.51 | 4.31 | 4.085 | 1.388", "3.09 | 5.31 | 5.920 | 2.587"]}, "host_crystal": {"primitive_cell_Å": ["0.0000 3.0398 0.0000", "-1.3888 0.0000 5.6410", "6.1283 -1.5199 0.0022"], "supercell_matrix": [[-2, -2, -1], [-4, 1, 0], [1, -1, -2]], "nearest_image_Å": 12.6, "means_over_directions_in_r²SCAN": {"optical_permittivity": 3.78, "static_permittivity": 11.0, "mean_longitudinal_optical_phonon_meV": 80}, "masses_of_one_band_and_valley_in_HSE06": {"electron": {"density_of_states": 0.27, "harmonic_mean": 0.27}, "hole": {"density_of_states": 3.7, "harmonic_mean": 3.6}}}, "run_times": ["HSE06 relaxation and search for lower electronic states in our DFT code, 3 runs (170 atoms): 32 to 54 s each on one H100.", "HSE06 in our DFT code: both charges' relaxations, the points of both curves, and the searches for lower electronic states (170 atoms): 417 s on one H100.", "HSE06 relaxation of the perfect supercell, and band edges in the primitive cell, in our DFT code (170 atoms): 19 s on one H200.", "HSE06 electron–phonon couplings with the band edges in our DFT code (170 atoms): 235 s on one H100.", "DD-r²SCAN in our DFT code: both charges' relaxations, the points of both curves, and the searches for lower electronic states (170 atoms): 442 s on one H100.", "DD-r²SCAN relaxation of the perfect supercell, and band edges in the primitive cell, in our DFT code (170 atoms): 17 s on one H200.", "HISS in our DFT code: both charges' relaxations, the points of both curves, and the searches for lower electronic states (170 atoms): 509 s on one H100.", "HISS relaxation of the perfect supercell, and band edges in the primitive cell, in our DFT code (170 atoms): 51 s on one H200.", "r²SCAN in our DFT code: both charges' relaxations, the points of both curves, and the searches for lower electronic states (170 atoms): 1,942 s on 32 vCPUs (Intel Xeon Platinum 8488C).", "r²SCAN relaxation of the perfect supercell, and band edges in the primitive cell, in our DFT code (170 atoms): 20 s on 32 vCPUs (AMD EPYC)."]}